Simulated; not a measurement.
{"formula": "YIrGa2", "space_group": "Cmcm", "property": "relaxed structure and formation energy", "method": {"name": "r²SCAN", "program": "dft", "known_error": "On alloys and other crystals with few anions or none in our tests, it missed measured formation enthalpies by 0.05 eV per atom and volumes by 1.5% on average. Its competing phases and elements may have used one too. Put on one zero, their energies agreed within 0.13 meV per atom in nine of ten, but about one magnetic run in fifty ended in another state."}, "notes": ["A learned potential took the relaxation's first steps, and DFT finished it. No distortion of lower symmetry was looked for, except any that an order of spins or orbitals brings, so the crystal may be unstable against one.", "The values with spin–orbit coupling rest on a further run, with no atom moved. All the others leave it out.", "The hull is built from a list of measured and predicted phases of these elements, in the same method. Most of those were relaxed by a learned potential and then loosely by DFT, which in a few left the potential's cell as it was.", "In our tests the cohesive energies of 22 transition metals missed by 0.4 eV per atom on average, and a compound carries its elements' errors in proportion.", "The states at the Fermi level are averaged over about 0.1 eV.", "The formation energy is relative to hcp Y (ferromagnetic in r²SCAN, unlike the real metal; the moments lower that metal by about 40 meV per Y atom), fcc Ir and α-Ga.", "Our list of phases has no other structure of this formula, so none was compared."], "structure": {"cell": {"a": 4.276, "b": 10.164, "c": 6.726}, "sites": [["Y", "4c", 0, 0.0799, 0.25], ["Ir", "4c", 0, 0.7946, 0.25], ["Ga", "8f", 0, 0.3613, 0.0546]], "relaxed_in": "r²SCAN", "before_relaxation": {"source": "a calculated one from the Alexandria database", "space_group": "P2_1/m", "cell": {"a": 4.318, "b": 6.792, "c": 5.498, "beta": 112.34}, "sites": [["Y", "2e", 0.0802, 0.25, 0.1613], ["Ir", "2e", 0.7999, 0.25, 0.5909], ["Ga", "4f", 0.3659, 0.0539, 0.726]]}}, "values": {"formation_energy_eV_per_atom": -0.833, "energy_above_hull_meV_per_atom": 18, "cohesive_energy_eV_per_atom": 5.06, "band_gap_eV": 0.0, "states_at_fermi_level_per_eV_per_atom": 0.6, "unenhanced_sommerfeld_coefficient_mJ_per_K2_per_mol_of_atoms": 1.41, "density_g_per_cm3": 9.56, "volume_Å3_per_atom": 18.27, "magnetic_order": "none", "formation_energy_with_spin_orbit_eV_per_atom": -0.831, "band_gap_with_spin_orbit_eV": 0.0, "states_at_fermi_level_with_spin_orbit_per_eV_per_atom": 0.57, "dimensions_of_bonding": 3, "is_polar": false, "nearest_neighbours_Å": {"Ir–Ga": 2.59, "Y–Ir": 2.9}, "neighbours": {"Y": "3 Ir (1 at 2.90 and 2 at 3.06 Å), 10 Ga (4 at 3.02, 2 at 3.15 and 4 at 3.35 Å) and 2 Y at 3.73 Å [2 more Ir at 3.60 Å]", "Ir": "6 Ga (2 at 2.59 and 4 at 2.60 Å) and 3 Y (1 at 2.90 and 2 at 3.06 Å)", "Ga": "3 Ir (1 at 2.59 and 2 at 2.60 Å), 4 Ga (1 at 2.63, 1 at 2.91 and 2 at 3.20 Å) and 5 Y (2 at 3.02, 1 at 3.15 and 2 at 3.35 Å)"}, "lowest_mixture_of_other_formulas": [{"formula": "Y2Ir3Ga5", "space_group": "Ibam", "share_of_atoms": 0.625, "formation_energy_eV_per_atom": -0.843, "structure_is_from": "Alexandria"}, {"formula": "Y3IrGa5", "space_group": "P-62m", "share_of_atoms": 0.25, "formation_energy_eV_per_atom": -0.837, "structure_is_by_analogy": true}, {"formula": "Y6Ir5Ga7", "space_group": "P6_3/mcm", "share_of_atoms": 0.125, "formation_energy_eV_per_atom": -0.924, "structure_is_by_analogy": true}], "energy_above_that_mixture_meV_per_atom": 18}, "notes_on_the_results": {"notes": ["The crystal's relaxation began in space group P2_1/m with 8 atoms in the primitive cell, and ended within 0.03 Å of the higher symmetry of space group Cmcm.", "The relaxed crystal is itself among the listed phases, one from Alexandria.", "No lower state came from starting with parallel or opposed spins."]}, "run_times": {"relaxation_and_ground_state": ["The learned potential PET-MAD, first guess at the structure, which DFT may not use (8 atoms): 11 s on 4 vCPUs (Intel Xeon).", "r²SCAN single point, 9 runs (8 atoms): from 11 s (240 k-points, light settings) to 25 s (210 k-points, spin-polarised, light settings) on 4 vCPUs (AMD EPYC), summing to 2.5 min.", "r²SCAN single point, 4 runs (16 atoms, spin-polarised, light settings): from 15 s to 19 s (both of those: 120 k-points) on 16 vCPUs (AMD EPYC), summing to 66 s.", "r²SCAN relaxation, 2 runs (8 atoms, 7 steps): 14 s (280 k-points) and 30 s (600 k-points) on 16 vCPUs (AMD EPYC).", "r²SCAN single point with band energies (8 atoms, 288 k-points, bands at 262 k-points): 11 s on 16 vCPUs (AMD EPYC).", "r²SCAN single point with density of states (8 atoms, 144 k-points, 1,152-point k-mesh for the density of states): 28 s on 4 vCPUs (AMD EPYC).", "r²SCAN+SOC single point with density of states (8 atoms, 144 k-points, 1,152-point k-mesh for the density of states): 20 s on 16 vCPUs (AMD EPYC).", "Together these used 50 vCPU-minutes."]}}